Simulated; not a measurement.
{"formula": "Al", "space_group": "Fm-3m", "property": "relaxed structure and ground state", "method": {"name": "r²SCAN+D4", "program": "dft", "in_general": "The crystal is relaxed with density functional theory in a plane-wave PAW code, using r²SCAN+D4, with spin. That is r²SCAN, a meta-GGA functional, with the D4 correction for dispersion forces. DFT starts from a learned potential's guess (PET-MAD or PET-OMat) where that lies near the starting structure, and from the starting structure too where the guess goes far. A few collinear magnetic orders are tried wherever a moment survives, and the relaxation keeps the starting symmetry unless such an order lowers it. All this is at 0 K, for perfectly ordered crystals, without zero-point energy, spin–orbit coupling or a Hubbard U. D4 adds an attraction between pairs of atoms, whose strength goes by their elements, their numbers of neighbours and their estimated charges, and a term for triples. For many elements the pairs' strength can change abruptly with the number of neighbours, which put steps of up to 40 meV per atom in the energies of their measured crystals as we scaled the cells. Such steps turned up with Be, Na, Mg, K, Ca, Cr, Mn, Fe, Co, Ni, Rb, Sr, Tc, Ru, Pd, In, Sn, Cs, Ba, Eu, Re, Os, Tl and Pb, though seldom with some of them. Smaller ones, of up to about 7 meV per atom, also turned up with some of the other elements, most often Mo and W."}, "values": {"volume_Å3_per_atom": 15.71, "density_g_per_cm3": 2.85, "formation_energy_eV_per_atom": 0.0, "band_gap_eV": 0.0, "magnetic_order": "none"}, "structure": {"cell": {"a": 3.976}, "sites": [["Al", "4a", 0, 0, 0]], "relaxed_in": "r²SCAN+D4", "starting_structure": "a measured one from the Crystallography Open Database", "before_relaxation": {"space_group": "Fm-3m", "cell": {"a": 4.05}, "sites": [["Al", "4a", 0, 0, 0]]}}, "measured": ["Measured at 298 K: a = 4.050 Å (Straumanis, Journal of Applied Physics, 1949; COD 9012002). The relaxed volume is 5.4% smaller."], "notes_on_the_results": {"notes": ["Relaxed Al: space group Fm-3m, 1 atom in the primitive cell, 15.71 Å³ per atom, 2.85 g/cm³", "Neighbours: Al has 12 Al at 2.81 Å [cuboctahedron].", "Formation energy: 0.000 eV per atom, from fcc Al (space group Fm-3m).", "Magnetism: no moments survive from a start with parallel spins.", "Band gap (r²SCAN+D4): none, so it is a metal. The density of states at the Fermi level, averaged over about 0.1 eV, is 0.37 per eV per atom."]}, "run_times": {"this_calculation": ["r²SCAN+D4 single point (1 atom, 8×8×8 k-mesh, spin-polarised): 1 s on 4 vCPUs (AMD EPYC).", "r²SCAN+D4 relaxation, 2 runs (1 atom, 4 steps): 3 s (18×18×18 k-mesh) and 3 s (24×24×24 k-mesh) on 4 vCPUs (AMD EPYC).", "r²SCAN+D4 single point with band energies (1 atom, 14×14×14 k-mesh, bands at 376 k-points): 1 s on 4 vCPUs (AMD EPYC).", "Together these used 32 vCPU-seconds."]}}